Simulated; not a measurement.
{"formula": "WCl4", "space_group": "P-1", "property": "band gap", "method": {"name": "HSE06, without phonons or spin–orbit coupling", "program": "dft", "known_error": "In our one test on a magnet of a 4d or 5d metal HSE06's gap was about 2 eV wider than the measured one, and in 44 magnetic insulators of 3d metals it missed by 0.7 eV on average."}, "notes": ["Those differ slightly, which adds to the error of any difference between the runs, and can by itself fail a check.", "Whether the gap is direct is judged in the zone of the magnetic cell, which is twice as large as the crystal's primitive cell and folds its bands.", "Spin–orbit coupling, which is left out, may change this gap.", "An atomic sphere holds only a third to three quarters of a 4d or 5d ion's spin.", "The remaining notes are on the crystal's structure and ground state.", "The magnetic orders were compared without spin–orbit coupling, which is strong on W, and can change which is lowest.", "r²SCAN+U+rVV10 can choose the wrong magnetic order, or give one to a crystal that really has none.", "With a U, an order of the d orbitals can distort a crystal far more than it really does."], "caution": "The crystal's structure or ground state is in some doubt; see the notes after the results.", "values": {"band_gap_eV": 1.16, "gap_type": "indirect, but nearly direct", "least_direct_gap_eV": 1.18, "band_gap_with_spin_orbit_eV": null, "sizes_of_the_largest_moments_within_atomic_spheres_μB": {"W": 1.15}}, "structure": {"cell": {"a": 6.724, "b": 6.839, "c": 6.901, "alpha": 104.88, "beta": 106.7, "gamma": 115.57}, "sites": [["W", "2i", 0.2459, 0.2465, 0.0004], ["Cl", "2i", 0.0221, 0.7996, 0.8192], ["Cl", "2i", 0.0363, 0.7713, 0.3012], ["Cl", "2i", 0.4701, 0.7349, 0.6989], ["Cl", "2i", 0.4792, 0.6938, 0.1745]], "relaxed_in": "r²SCAN+U+rVV10 (U = 3 eV on W)", "starting_structure": "a calculated one from the Materials Project"}, "ground_state": {"method": "r²SCAN+U+rVV10", "program": "dft", "energy_above_hull_meV_per_atom": 31, "band_gap_eV": 1.15, "band_gap_with_spin_orbit_eV": 1.19, "magnetic_order": "antiferromagnetic"}, "notes_on_the_results": {"notes": ["HSE06 with spin–orbit coupling isn't set up here for magnets. The change that the coupling makes in r²SCAN+U+rVV10 would leave a gap of 1.19 eV, but what it does to this partly filled shell there needn't hold in HSE06.", "The remaining notes are on the crystal's structure and ground state.", "The crystal's relaxation began in space group C2/m with 10 atoms in the primitive cell, and didn't keep that symmetry.", "Another structure of this formula, one built by analogy with a form of MoCl₄, in space group P2/c, lies 29 meV per atom below the crystal.", "The gap in r²SCAN+U+rVV10 may be too narrow, but a U on Mo or W can also open a gap in a crystal that is really a metal."]}, "run_times": {"this_property": ["HSE06 single point with band energies (20 atoms, 18 k-points, bands at 8 k-points, spin-polarised): 82 s on 16 vCPUs (AMD EPYC).", "PBEsol+U single point, 2 runs (20 atoms, 8 k-points, spin-polarised): 10 to 13 s each on 4 vCPUs (AMD EPYC).", "PBEsol+U search for the lowest filling of the orbitals (20 atoms, 8 k-points, spin-polarised, light settings): 85 s on 4 vCPUs (AMD EPYC).", "HSE06 single point with band energies (20 atoms, 18 k-points, bands at 8 k-points, spin-polarised): 9.4 min on 16 vCPUs (AMD EPYC).", "Together these used 3.0 vCPU-hours."]}}